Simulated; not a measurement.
{"formula": "UPo3", "space_group": "P2_1/m", "property": "magnetic ground state among collinear orders", "method": {"name": "r²SCAN+rVV10", "program": "dft", "known_error": "On compounds of Ce, Yb and the actinides in our tests, it told rightly whether a magnet has a net moment or is an antiferromagnet in 29 of 41, and gave moments to 30 of 43 that have no magnetic order."}, "notes": ["The moments are spins alone, and a site's is that within a sphere whose radius is about 0.4 of its atom's shortest bond.", "A label such as Po1 counts that element's sites, in the structure's order.", "The values with spin–orbit coupling rest on a further run, with no atom moved and the spins started along c. All the others leave it out. A small change in an actinide's spin doesn't show that the coupling matters little.", "One compound that might be among its lowest competing phases, U₁₁Po₂₀ (structure by analogy, space group P4, with 31 atoms in its primitive cell), went uncalculated, so the energy above the hull may be too low.", "Nearly all the compounds of Po from which the hull is built are copies of like elements' compounds, so a missing competing phase is likelier than usual.", "A partly filled 5f shell has several states in r²SCAN, and a calculation can end in one that is up to 0.1 eV per atom above the lowest, with another gap and another ranking of the magnetic orders. In our tests, r²SCAN's volumes for metals with moments on uranium ran from 4% too small to 7% too large.", "The moments on uranium are the spins alone, without the orbital moment, which opposes the spin and is usually as large or larger. The real moments on uranium, and their order, may be quite different, and in many such metals they vanish.", "Without spin–orbit coupling, the gap in r²SCAN+rVV10 of a compound of Pb, Bi or Po can be far wider than the real one, as it is in PbTe and Bi₂Te₃."], "caution": "Some of these results are doubtful; see the notes after them.", "structure": {"cell": {"a": 6.386, "b": 4.319, "c": 10.656, "beta": 98.09}, "sites": [["U", "2e", 0.2193, 0.25, 0.3434], ["Po", "2e", 0.0607, 0.25, 0.8291], ["Po", "2e", 0.6049, 0.25, 0.8445], ["Po", "2e", 0.7352, 0.25, 0.4316]], "relaxed_in": "r²SCAN+rVV10", "starting_structure": "a guess, made by putting other elements into another crystal's structure, with its cell estimated from like compounds, by learned potentials and a fit to DFT's volumes"}, "values": {"magnetic_order": "antiferromagnetic", "kind_of_order_is_decided_in_this_method": true, "net_moment_μB_per_formula_unit": 0.0, "site_moments_μB": {"U": [2.23, -2.23], "Po1": [0.06, -0.06], "Po2": [0.06, -0.06], "Po3": [0.05, -0.05]}, "with_spin_orbit": {"sizes_of_spin_moments_μB": {"U": 2.13}}, "without_it_on_the_same_k_points": {"sizes_of_spin_moments_μB": {"U": 2.23}}}, "ground_state": {"method": "r²SCAN+rVV10", "program": "dft", "energy_above_hull_meV_per_atom": 80}, "notes_on_the_results": {"notes": ["By their coarse meshes of k-points, the list's energies can be several meV off.", "The crystal lies 80 meV per atom above another structure of this formula, one built by analogy with a form of UTe₃, in space group Cmcm.", "Spins are parallel out to 4.32 Å, and opposed in all of the U–U pairs at 5.03 Å and in none at 5.13 Å. The spins form (100) layers 2.8 to 3.5 Å apart, two up and two down.", "This is the lowest state found from 11 collinear starts. The list's distances and energies, per U, are from rougher runs with fewer k-points, on the structure relaxed from parallel spins. With the two compared states relaxed and with the full k-points, this state lies 6.1 meV per U below parallel spins. The list leaves out further states, from −12.3 up."]}}